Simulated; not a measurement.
{"formula": "SrAu2Sb2", "space_group": "P4/nmm", "property": "Mössbauer parameters", "of": {"nucleus": "121Sb"}, "method": {"name": "r²SCAN+rVV10", "program": "dft", "known_error": "In our tests its isomer shifts missed 16 measured ones by 0.5 mm/s on average, and its quadrupole couplings missed 83 measured ones of various elements, three of them Sb's, by 10% in the median."}, "notes": ["The parameters are for atoms at rest. Velocities are for the γ ray of 37.13 keV. The coupling is eQVzz, for the ground level's tabulated quadrupole moment Q of −543 mb (Stone, IAEA, INDC(NDS)-0833, 2021). A site's number counts its element's sites in the structure's order.", "The isomer shift is against InSb, from the density at the nucleus by a straight line that is fitted to the measured shifts of 16 sites. In our tests that line put InSb itself at +0.47 mm/s, and not at zero. How well it ranks similar crystals hasn't been tested.", "Spin–orbit coupling is left out, which can move the gradients at and beside Au and Sb. In our tests it moved some heavy elements' by next to nothing, and Bi's in Bi₂Se₃ by over half."], "caution": "Some of these results are doubtful; see the notes after them.", "structure": {"origin_choice": 2, "cell": {"a": 4.757, "c": 11.259}, "sites": [["Sr", "2c", 0.25, 0.25, 0.2343], ["Au", "2a", 0.75, 0.25, 0], ["Au", "2c", 0.25, 0.25, 0.6365], ["Sb", "2b", 0.75, 0.25, 0.5], ["Sb", "2c", 0.25, 0.25, 0.8706]], "relaxed_in": "r²SCAN+rVV10", "starting_structure": "a guess, made by putting other elements into another crystal's structure, and relaxing or resizing it with learned potentials"}, "values": {"sites": {"Sb1": {"isomer_shift_mm_per_s": -2.41, "quadrupole_coupling_mm_per_s": 9.03, "Vzz_1e21_V_per_m2": -20.6, "asymmetry": 0, "Vzz_axis": "along c"}, "Sb2": {"isomer_shift_mm_per_s": 0.91, "quadrupole_coupling_mm_per_s": 0.06}}, "mean_isomer_shift_mm_per_s": -0.75}, "ground_state": {"method": "r²SCAN+rVV10", "program": "dft", "energy_above_hull_meV_per_atom": 59, "magnetic_order": "none"}, "notes_on_the_results": {"notes": ["At Sb2, a coarser mesh of k-points changes the quadrupole coupling by 0.06 mm/s.", "So its gradient, in 10²¹ V/m², isn't given as a value: Vzz = −0.126 along c (towards a neighbouring Au) and η = 0.", "By Löwdin's projections, Sb1's valence shell holds 1.78 s and 3.49 p electrons, of which the p orbital along the axis of Vzz holds 1.34 electrons, and the two across it 1.08 each on average; Sb2's valence shell holds 1.61 s and 3.80 p electrons, of which the p orbital along the axis of Vzz holds 1.25 electrons, and the two across it 1.27 each on average. These counts move charge from anions to cations, so they compare only between sites with like neighbours, and to about 0.03 electron. In our tests such counts followed large changes of a gradient, but not always those of about 10%. In a few test crystals an s electron was worth about −19 mm/s of shift, and a p electron +1.", "The remaining notes are on the crystal's structure and ground state.", "Another structure of this formula, one built by analogy in space group P2_1/m, lies 15 meV per atom below the crystal."]}, "run_times": {"this_property": ["r²SCAN+rVV10 single point with electric field gradients, 2 runs (10 atoms): 13 s (726 k-points) and 19 s (1,440 k-points) on 16 vCPUs (AMD EPYC).", "r²SCAN+rVV10 single point (10 atoms, 384 k-points): 28 s on 4 vCPUs (AMD EPYC).", "Together these used 10 vCPU-minutes."]}}